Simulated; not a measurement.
{"formula": "Tl2MgMnCl6", "space_group": "P2_1/c", "property": "magnetic ground state among collinear orders", "method": {"name": "r²SCAN+U+rVV10 (U = 1.7 eV on Mn)", "program": "dft", "known_error": "On oxides and halides with a U in our tests, it told rightly whether a magnet has a net moment or is an antiferromagnet in 158 of 184, missed measured ordered moments by 0.3 μB on average, and gave an order to 10 of 11 that really have none. Its competing phases and elements may have used any of our builds. Put on one zero, their energies agreed within 0.13 meV per atom in nine of ten, but about one magnetic run in fifty ended in another state."}, "notes": ["The moments are spins alone, and a site's is that within a sphere whose radius is about 0.4 of its atom's shortest bond.", "The values with spin–orbit coupling rest on a further run, with no atom moved and the spins started along c. All the others leave it out.", "In our tests on five chlorides and bromides, the gap in r²SCAN with a U was up to 1.5 eV too narrow.", "With spin–orbit coupling a gap in r²SCAN+U+rVV10 is usually too narrow, so it needn't be nearer the real one than the gap without."], "caution": "Some of these results are doubtful; see the notes after them.", "values": {"magnetic_order": "antiferromagnetic", "kind_of_order_is_decided_in_this_method": true, "net_moment_μB_per_formula_unit": 0.0, "site_moments_μB": {"Mn": [4.48, -4.48]}, "with_spin_orbit": {"sizes_of_spin_moments_μB": {"Mn": 4.48}}, "without_it_on_the_same_k_points": {"sizes_of_spin_moments_μB": {"Mn": 4.48}}, "list_of_orders": [{"order": "spins opposed in all of the Mn–Mn pairs at 7.00 Å and half at 7.03 Å", "energy_meV_per_magnetic_atom": -2.3}, {"order": "the ground state's order (spins opposed in none of the Mn–Mn pairs at 7.00 Å and all at 7.03 Å)", "energy_meV_per_magnetic_atom": -2.2}, {"order": "spins opposed in half of the Mn–Mn pairs at 7.00 Å and half at 7.03 Å", "energy_meV_per_magnetic_atom": -1.7}, {"order": "spins opposed in none of the Mn–Mn pairs at 7.00 Å and half at 7.03 Å", "energy_meV_per_magnetic_atom": -1.1}, {"order": "parallel spins", "energy_meV_per_magnetic_atom": 0}]}, "structure": {"cell": {"a": 7.001, "b": 7, "c": 12.185, "beta": 125.06}, "sites": [["Tl", "4e", 0.254, 0.0257, 0.75], ["Mg", "2a", 0, 0, 0], ["Mn", "2d", 0.5, 0, 0.5], ["Cl", "4e", 0.2067, 0.0007, 0.2483], ["Cl", "4e", 0.2384, 0.721, 0.0207], ["Cl", "4e", 0.2998, 0.2179, 0.021]], "relaxed_in": "r²SCAN+U+rVV10 (U = 1.7 eV on Mn)", "starting_structure": "a calculated one from the Alexandria database"}, "ground_state": {"method": "r²SCAN+U+rVV10", "program": "dft", "energy_above_hull_meV_per_atom": 13}, "notes_on_the_results": {"notes": ["By their coarse meshes of k-points, the list's energies can be several meV off.", "Spins are parallel out to 7.00 Å, and opposed in all of the Mn–Mn pairs at 7.03 Å and in none at 9.90 Å. The spins form alternating (001) layers, 5.0 Å apart. With its spins parallel, the net moment is 5.00 μB per formula unit, which counts the spin outside the spheres too.", "This is the lowest state found from eight collinear starts. The list's distances and energies, per Mn, are from rougher runs with fewer k-points, on the structure relaxed from parallel spins. With the full k-points, and relaxed only where that promised a gain, this state lies 2.2 meV per Mn below parallel spins. Relaxing this order promised next to no gain, so its structure is the one to which the parallel start relaxed."]}}